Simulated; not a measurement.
{"formula": "WMo3Te2Se6", "space_group": "P-6m2", "property": "electric field gradients and quadrupole couplings", "method": {"name": "r²SCAN+rVV10", "program": "dft", "known_error": "In our tests on 74 crystals, 83 quadrupole couplings of various elements lay typically 10% from the measured ones, and within 25% four times in five, though small ones can be far off."}, "notes": ["The gradients are for atoms at rest. Vzz is the tensor's principal value of largest size. A coupling is the size of eQVzz/h, for the isotope's tabulated quadrupole moment Q (Stone, IAEA, INDC(NDS)-0833, 2021). A site's number counts its element's sites in the structure's order.", "Spin–orbit coupling is left out, which can move the gradients at and beside W and Te. In our tests it moved some heavy elements' by next to nothing, and Bi's in Bi₂Se₃ by over half.", "We haven't compared a gradient at W with measurement, so the known error doesn't cover it.", "The remaining notes are on the crystal's structure and ground state.", "Without spin–orbit coupling, a narrow gap in r²SCAN+rVV10 of a compound of Sb, Te, Hg or Tl can be too wide as well as too narrow."], "caution": "The crystal's structure or ground state is in some doubt; see the notes after the results.", "values": {"sites": {"W": {"Vzz_1e21_V_per_m2": -19.1, "asymmetry": 0.0}, "Mo1": {"Vzz_1e21_V_per_m2": -3.07, "asymmetry": 0.0, "Vzz_axis": "along c", "isotope": "95Mo", "quadrupole_coupling_size_MHz": 1.63, "highest_NQR_line_MHz": 0.49}, "Mo2": {"Vzz_1e21_V_per_m2": -7.89, "asymmetry": 0.0, "Vzz_axis": "along c", "isotope": "95Mo", "quadrupole_coupling_size_MHz": 4.2, "highest_NQR_line_MHz": 1.26}, "Te": {"Vzz_1e21_V_per_m2": -19.2, "asymmetry": 0.0}, "Se1": {"Vzz_1e21_V_per_m2": -11.0, "asymmetry": 0.0}, "Se2": {"Vzz_1e21_V_per_m2": -10.6, "asymmetry": 0.0}, "Se3": {"Vzz_1e21_V_per_m2": -9.37, "asymmetry": 0.0}}}, "structure": {"cell": {"a": 3.358, "c": 26.789}, "sites": [["W", "1a", 0, 0, 0], ["Mo", "1b", 0, 0, 0.5], ["Mo", "2h", "1/3", "2/3", 0.2431], ["Te", "2h", "1/3", "2/3", 0.4303], ["Se", "2g", 0, 0, 0.1819], ["Se", "2g", 0, 0, 0.3043], ["Se", "2h", "1/3", "2/3", 0.0614]], "relaxed_in": "r²SCAN+rVV10", "starting_structure": "a calculated one from the Alexandria database"}, "ground_state": {"method": "r²SCAN+rVV10", "program": "dft", "energy_above_hull_meV_per_atom": 24, "magnetic_order": "none"}, "notes_on_the_results": {"notes": ["By Löwdin's projections, Mo1's d orbitals hold 5.52 electrons, and dxy + dx²−y² − (dxz + dyz)/2 − dz² is +0.08, with z along the axis of Vzz; Mo2's d orbitals hold 5.22 electrons, and dxy + dx²−y² − (dxz + dyz)/2 − dz² is −0.01, with z along the axis of Vzz. These counts move charge from anions to cations, so they compare only between sites with like neighbours, and to about 0.03 electron. A positive imbalance makes Vzz more positive, but uneven p orbitals, which aren't counted, often outweigh it.", "The remaining notes are on the crystal's structure and ground state.", "The crystal's relaxation began in space group P3m1 with 12 atoms in the primitive cell, and ended within 0.03 Å of the higher symmetry of space group P-6m2.", "Learned potentials relaxed some other structures of this formula and put them higher, and DFT didn't calculate them, so one may still be lower."]}, "run_times": {"this_property": ["r²SCAN+rVV10 single point with electric field gradients (12 atoms, 242 k-points): 45 s on 4 vCPUs (AMD EPYC).", "r²SCAN+rVV10 single point (12 atoms, 242 k-points): 48 s on 4 vCPUs (AMD EPYC).", "Together these used 6.2 vCPU-minutes."]}}